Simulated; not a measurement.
{"formula": "HgGeS", "space_group": "P3m1", "property": "point defect", "of": {"defect": "S vacancy"}, "method": {"name": "r²SCAN+rVV10 supercell at one k-point, searched from several starting structures in PBEsol, corrected for its size, and set against HSE06's band edges", "program": "VASP 6.6.1, with our DFT code for the band edges and the permittivity, and pydefect 0.10.1 for the correction", "known_error": "Seven anion vacancies' levels were 0.6 eV from measured ones on average; formation energies were 0.5 eV off for Schottky and Frenkel pairs, nearly all in halides, and a like calculation of neutral oxygen vacancies was 0.8 eV off."}, "notes": ["Charges from +2 to −2 were calculated, in a supercell of 54 atoms whose images lie 10.3 Å apart. There, at one mean-value k-point, away from Γ, VASP relaxed 13 defect structures with PBEsol, and then, with r²SCAN+rVV10, the best at each charge that the defect held. A relaxation stops, often at its first step in the second functional, once it is predicted to gain under 4 meV more in the first or 8 meV in the second, and that gain is counted. One that runs out of steps may have up to 50 meV left. The size correction (after Kumagai and Oba) uses a static permittivity of 9.3 to 15.3 by axis.", "The remaining notes are on the crystal's structure and ground state.", "Without spin–orbit coupling, a narrow gap in r²SCAN+rVV10 of a compound of Sb, Te, Hg or Tl can be too wide as well as too narrow."], "caution": "Some of these results are doubtful; see the notes after them.", "structure": {"cell": {"a": 3.438, "c": 7.331}, "sites": [["Hg", "1a", 0, 0, 0], ["Ge", "1b", "1/3", "2/3", 0.3986], ["S", "1c", "2/3", "1/3", 0.5833]], "relaxed_in": "r²SCAN+rVV10", "starting_structure": "a calculated one from the Alexandria database"}, "values": {"stable_charges": null, "transition_levels": null, "formation_energy_with_fermi_level_at_valence_band_top_eV": null, "formation_energy_with_fermi_level_in_mid_gap_eV": null}, "ground_state": {"method": "r²SCAN+rVV10", "program": "our DFT code", "energy_above_hull_meV_per_atom": 83, "magnetic_order": "none"}, "notes_on_the_results": {"notes": ["The perfect crystal gains by a distortion that a defect or a carrier set off in another calculation, so it is probably unstable at 0 K, and these numbers are for the undistorted form.", "The band edges are HSE06's, by our DFT code, 1.0 eV apart. Aligned by the mean electrostatic potential, HSE06's valence-band top lies 0.17 eV below r²SCAN+rVV10's, and its conduction-band bottom 0.07 eV above r²SCAN+rVV10's, whose gap is 0.79 eV with the supercell's settings. These values leave out spin–orbit coupling, which narrows the ground state's gap by 0.08 eV. Unless it is said below, a deep level stays put while those edges move, so its depth changes by that edge's shift.", "The defect's levels aren't settled, since at a charge of +2 and −2 the whole cell rearranged. Started from the same rearrangement, the perfect supercell gains nothing that matters in PBEsol, so the rearrangement is the defect's own, and reaches too far for this cell.", "The study goes on without counting those runs of the defect, so none of the numbers below is settled. That leaves no calculated state at a charge of +2 and −2, though one there may be stable. It may lie far lower, so any formation energy below may be far too high, and any charge beyond those that were calculated is a guess. As the Fermi level rises through the gap, the defect's charge goes from +1 to 0. (+1/0) lies 0.30 eV above the valence-band top and 0.73 eV below the conduction-band bottom.", "At a charge of 0, its 3 nearest Ge (at first 2.40 Å away) move by under 0.05 Å on average. At a charge of +1, with one unpaired electron and 58% of the atoms' spin on three Ge and two Hg, its 3 nearest Ge (at first 2.40 Å away) move by under 0.05 Å on average.", "Formation energy, not settled: 1.32 eV with the Fermi level in mid-gap (1.02 eV at the valence-band top and 1.32 eV at the conduction-band bottom), under the conditions of growth that favour the defect most, with a chemical potential, counted from the element at 0 K, of −0.60 eV for S, in equilibrium with elemental Ge and solid GeS₂ from the Materials Project. These energies put the crystal 83 meV per atom above its competing phases of other formulas, so it is taken as level with them, which narrows the chemical potentials' range or fixes them.", "At a charge of +1 the defect can capture an electron from the conduction-band bottom, which frees 0.73 eV. Its luminescence isn't settled, since its levels aren't, so these numbers are only for information. The atoms then move, by 8.0 amu^½ Å in mass-weighted distance, and give 0.16 eV to phonons, so the emission peaks at 0.57 eV. Of that relaxation, 0.02 eV is the correction for the cell's size, mostly for the ions' polarisation beyond it. The motion and its forces are only those within the cell. By the forces that set off that motion, the phonons' mean energy is 16 meV, and so the Huang–Rhys factor is 9.9. That makes the band 0.12 eV wide at half its height in the cold, and 0.22 eV at 300 K. The two states' parabolas cross 0.51 eV up, which is the classical barrier to capture without light. Any error in HSE06's gap passes into these energies.", "At a charge of +2 and −2 at least one starting structure didn't settle, or rearranged the whole cell, and is left out.", "These further numbers aren't settled. States at a charge of +2 and −2 aren't counted, since the whole cell rearranged. If they are counted, then by r²SCAN+rVV10's own states, at +2, +1, 0, −1 and −2, (+2/0) lies 0.46 eV below the conduction-band bottom, and the uncounted state at a charge of −2 misses being stable by 0.68 eV. The formation energy in mid-gap is then 1.22 eV, under the conditions of growth that favour the defect most."]}, "run_times": {"this_property": ["Our DFT code, r²SCAN single point, 2 runs (3 atoms): 7 s (196 k-points) and 9 s (605 k-points) on 4 vCPUs (AMD EPYC).", "Our DFT code, r²SCAN single point with band energies, 3 runs (3 atoms, 405 k-points): from 5 s (bands at 21 k-points) to 13 s (bands at 214 k-points) on 4 vCPUs (AMD EPYC), summing to 25 s.", "Our DFT code, HSE06 single point with band energies (3 atoms, 243 k-points, bands at 6 k-points): 76 s on 16 vCPUs (Intel Xeon).", "Our DFT code, r²SCAN single point with band energies (3 atoms, 243 k-points, bands at 4 k-points): 7 s on 4 vCPUs (Intel Xeon).", "Our DFT code, r²SCAN DFPT Γ-point phonons, permittivity and Born charges with their ground state (3 atoms, 243 k-points, 1,944-point k-mesh for the density and further k-points of its own for the field's response): 2.1 min on 4 vCPUs (Intel Xeon).", "pydefect, finite-size charge corrections, 16 runs: 1 to 4 s each on 4 vCPUs (AMD EPYC), summing to 44 s.", "Its runs, timed or not, include those on the perfect crystal, and any on an element, but not those behind its hull of competing phases."]}}